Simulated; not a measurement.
{"formula": "Ni2TiAl", "space_group": "Fm-3m", "property": "relaxed structure and ground state", "method": {"name": "r²SCAN0", "program": "dft", "in_general": "The crystal is relaxed with density functional theory in a plane-wave PAW code, using r²SCAN0, a hybrid of r²SCAN with a quarter of exact exchange, with spin. DFT starts from a learned potential's guess (PET-MAD or PET-OMat) where that lies near the starting structure, and from the starting structure too where the guess goes far. A few collinear magnetic orders are tried wherever a moment survives, and the relaxation keeps the starting symmetry unless such an order lowers it. All this is at 0 K, for perfectly ordered crystals, without zero-point energy, spin–orbit coupling, a Hubbard U or long-range dispersion forces. Here r²SCAN relaxes each crystal first and searches its magnetic orders. r²SCAN0 then relaxes it again on a coarser k-mesh, and its energy is corrected to the usual mesh by the change that r²SCAN shows between the two. In HSE06, where we tested it, that leaves an error of about 2 meV per atom in an insulator, and up to 20 in a metal. Where both functionals give a crystal no moments and a gap of over 0.15 eV, and r²SCAN shows that the coarser mesh displaces its structure, that is corrected in the same way.", "caveats": ["Elemental Ni's magnetic order and energy are in doubt, since its d orbitals have several states. In our tests in HSE06, a ferromagnet of lower symmetry lay 0.05 eV per atom below the cubic one that was compared."]}, "notes": ["r²SCAN0 began from r²SCAN's result, and ran on a coarser k-mesh. Its energy is corrected to the usual mesh by the change that r²SCAN shows between the two, which in a metal leaves it uncertain by 5 to 20 meV per atom.", "Elemental Ni's magnetic order and energy are in doubt, since its d orbitals have several states. In our tests in HSE06, a ferromagnet of lower symmetry lay 0.05 eV per atom below the cubic one that was compared."], "caution": "Some of these results are doubtful; see the notes after them.", "values": {"volume_Å3_per_atom": 12.34, "density_g_per_cm3": 6.46, "band_gap_eV": 0.0, "magnetic_order": "ferromagnetic", "net_spin_moment_μB_per_formula_unit": 1.43, "largest_atomic_spin_moment_μB": 0.62}, "structure": {"cell": {"a": 5.824}, "sites": [["Ni", "8c", 0.25, 0.25, 0.25], ["Ti", "4a", 0, 0, 0], ["Al", "4b", 0.5, 0.5, 0.5]], "relaxed_in": "r²SCAN0", "starting_structure": "a calculated one from the Materials Project", "before_relaxation": {"space_group": "Fm-3m", "cell": {"a": 5.845}, "sites": [["Ni", "8c", 0.25, 0.25, 0.25], ["Ti", "4a", 0, 0, 0], ["Al", "4b", 0.5, 0.5, 0.5]]}}, "notes_on_the_results": {"notes": ["Relaxed Ni₂TiAl: space group Fm-3m, 4 atoms in the primitive cell, 12.34 Å³ per atom, 6.46 g/cm³", "Neighbours: Ni has 4 Ti at 2.52 Å, 4 Al at 2.52 Å and 6 Ni at 2.91 Å. Ti has 8 Ni at 2.52 Å and 6 Al at 2.91 Å. Al has 8 Ni at 2.52 Å and 6 Ti at 2.91 Å.", "Formation energy: −0.594 eV per atom, from fcc Ni (space group Fm-3m, antiferromagnetic in the lowest state that our search found in r²SCAN0, unlike the real metal), ω-Ti (space group P6/mmm; r²SCAN0 puts this form 25 meV per atom lower than hcp Ti) and fcc Al (space group Fm-3m).", "Magnetism: ferromagnetic, with a net moment of 1.43 μB per formula unit (μ₀M = 0.338 T). The moments within atomic spheres, whose radii are about 0.4 of each atom's shortest bond and so grow with it, are Ni 0.62, Ti 0.22 μB. r²SCAN gives smaller moments or none. These came from a start with parallel high spins in r²SCAN0, which ended 38 meV per atom below its run from r²SCAN's state, before any atom moved. Opposed spins of that size weren't tried, so they may lie lower.", "The d or f electrons can settle in several states. Started with a U on them, they end 21 meV per atom lower than from the usual start, before r²SCAN0 moves any atom, and that state is given. The U itself isn't in the result. In a magnetic alloy or element, r²SCAN0 has several states of the d orbitals, and one of lower symmetry may lie below this one. In our tests in HSE06 one did in four of eight such metals, by 0.04 to 0.21 eV per atom.", "r²SCAN had relaxed the crystal to 12.49 Å³ per atom.", "Band gap (r²SCAN0): none, so it is a metal."], "on_the_method": {"caveats": ["The U itself isn't in the result. In a magnetic alloy or element, r²SCAN0 has several states of the d orbitals, and one of lower symmetry may lie below this one. In our tests in HSE06 one did in four of eight such metals, by 0.04 to 0.21 eV per atom."]}}, "run_times": {"this_calculation": ["r²SCAN single point, 21 runs: from 3 s (4 atoms, 9×9×9 k-mesh, spin-polarised, light settings) to 22 s (8 atoms, 2,048 k-points, spin-polarised) on 4 vCPUs, summing to 3.2 min.", "r²SCAN single point (8 atoms, 432 k-points, spin-polarised, light settings): 8 s on 16 vCPUs (Intel Xeon).", "r²SCAN relaxation, 3 runs (4 atoms, 5 steps): from 10 s (9×9×9 k-mesh, spin-polarised) to 12 s (16×16×16 k-mesh) on 4 vCPUs (Intel Xeon), summing to 34 s.", "r²SCAN0 single point, 3 runs (4 atoms, 432 k-points): from 23 s to 2.2 min (spin-polarised) on 16 vCPUs, summing to 4.8 min.", "r²SCAN0 relaxation (4 atoms, 432 k-points, spin-polarised, 4 steps): 4.0 min on 16 vCPUs (Intel Xeon).", "Together these used 2.6 vCPU-hours."]}}